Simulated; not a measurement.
{"title": "A matched pair for the selective deposition of B-doped Si or SiGe: BCl₃, with no inhibitor, on bare Si and on dried SiO₂", "precursor": "BCl₃ [boron trichloride]", "series": ["Selective deposition: each precursor, with no inhibitor, on two surfaces. The first is bare Si(100), with buckled dimers (p(2×2)), and the second is dried amorphous SiO₂, with strained, exposed Si and 1.4 free OH per nm²", "Selective deposition: BCl₃ [boron trichloride], with no inhibitor, on two surfaces. The first is bare Si(100), with buckled dimers (p(2×2)), and the second is each member in turn"], "method": "Plane-wave PAW DFT, on periodic slabs. Learned potentials quenched any glass and proposed the poses and paths, and r²SCAN+rVV10 refined the lowest, so it gives the structures, bond lengths and charges. The other functionals' energies are single points on those structures, with hybrids only where the slab has a gap. A lower pose or path may exist, and only a few sorts of first reaction were searched.", "known_errors": "Such calculations failed our test of whether they predict a measured selectivity. A kinetic rule, which we fixed beforehand, turned their energies into a call of growth on one surface, on the other, or with no selectivity. It was right for 22 of 50 published cases (44%), where always saying “no selectivity” is right for 25. Of the 25 selective cases it got 6 and had 3 backwards, and it called 9 of the other 25 selective. Where all the functionals agreed it was right for 19 of 38. On 24 further cases it got 11, as does that same guess. This tests the slabs, the energies and that rule together, and says nothing of any one energy's accuracy. The simpler comparisons of rates that are given here weren't tested themselves, and neither they nor the methods' agreement should be read as a forecast of whether or where a film grows. Each surface is one small, ideal patch, which is taken to stay as it is. A rate is that of the most reactive site that was found, however scarce, so a face with few such sites can seem as reactive as one with many. Steps, grain boundaries, dirt, later reactions, the precursor's decomposition in the gas and the growth of nuclei are left out, so a ratio of first steps' rates isn't a film's selectivity. This method's transition states missed our check against measurements: r²SCAN+rVV10 put 18 of 19, mostly of small molecules on silicon and metals, lower against the gas than experiments do, and was off by 0.38 eV on average (76% of their mean size, or 3.7 decades in a rate at 250 °C), and rev-vdW-DF2 by 0.30 eV (59%). A second check judged r²SCAN+rVV10's mean errors by pass marks that we fixed beforehand. Its measurements are mostly of small molecules, and its desorptions mostly of weakly bound ones, near 200 K. The 55 free-energy barriers to desorption from metals were 22% off, mostly too high, which passes, but is no better than guessing one value for all (rev-vdW-DF2 was 30% off, mostly too low, and misses). Without Au and Ag r²SCAN+rVV10's error is 32%, which would miss. The 31 on bare oxides and graphite were 18% off, which passes (rev-vdW-DF2 was 29% off, and misses). The 20 prefactors of desorption were 1.5 decades off, mostly too high, which only just passes, but is no better than guessing one value for all. The 16 free-energy barriers to a first reaction on metals were 26% off, mostly too low, which misses (rev-vdW-DF2 was 26% off, mostly too low, and misses). The 14 free-energy barriers to a layer's decomposition on metals were 51% off, mostly too high, which misses, and is no better than guessing one value for all (rev-vdW-DF2 was 50% off, and misses). The worst was four times too high, in a perfect layer that left its fragments no free site, and 3 more layers gave no value. The 10 chances that a precursor reacts at a collision were 4.2 decades off, too high in 8, which misses, and is no better than guessing one value for all (rev-vdW-DF2 was 4.0 decades off, too high in 8, and misses). About half of those references are our estimates from the dose that saturates a face, whereas the calculation is for its best site. The 12 chances that H₂ or CH₄ reacts at a collision with a metal were 1.6 decades off, too high in 12, which passes (rev-vdW-DF2 was 1.0 decades off, too high in 10, and passes). The 43 full layers' densities were 27% off, which misses. On metals the outcome was right for 42 of 43 molecules that react on heating, and 18 of 27 that leave whole, which misses. Another 5 of its slowest cases hadn't ended. No rate was checked for a precursor of Mo, Ru or Hf, on a native oxide, or for any precursor on a layer. The dried SiO₂ slab isn't in its lowest form. The values here count from the slab as it was prepared, unless they say otherwise. ", "definitions": "Energies are electronic ones, in eV, with no zero-point term. A binding energy, a top and a reaction energy count from the surface and the molecule apart, and are negative where they lie lower. A reaction's top is its highest saddle, or what stands in for one, and its products may lie higher still. Its barrier is that top above the whole molecule's bound state, as it's given. No barrier was searched between that state and the gas or a path's start, so the desorption barrier is taken as the binding's size. A reaction's values are those of the site where its path was followed, and its product may lie lower at another. A table of the fastest reaction's rates takes each method's own fastest at each temperature. A star marks what is bound to the surface, and ·H a molecule or ligand that has taken up a hydrogen.", "rates": {"about": "Rates are by transition-state theory, from each named method's energies on r²SCAN+rVV10's structures, with a value for each temperature. The spread is the range of the methods' logarithms. rev-vdW-DF2 and optB88-vdW are close kin, so their agreement shows little. Gases are ideal, with their translation, rigid rotation, symmetry number and spin. Calculated vibrations are r²SCAN+rVV10's harmonic ones, of the whole molecule and of the surface's light atoms that it engages. A small imaginary one counts as real, and any under 50 cm⁻¹ is raised to that. Every site is taken to cover 0.2 nm², to match the calculated one, to ignore its neighbours and to trap each molecule that strikes it while it's empty. Desorption follows from that by detailed balance. “At once” marks a constant over kT/h, about 10¹³ s⁻¹, where this theory fails and no spread is given. A reaction's rate is how fast an unreacted site is converted for good, if that were its only reaction. A product can fall back until its by-product leaves, or until a further step uses it up, which is assumed to take a second. Only the time that a site spends unreacted is counted, so a rate can exceed that step's. A reaction with no barrier, whose product lies below the bound molecule, is taken straight from the gas, with no wait as that molecule, so its rate is an upper limit. The rate includes the wait for a molecule, so it can't exceed the collisions, and methods that all reach that limit may still differ on the barrier. Tunnelling, other conformers and a weakly bound molecule's free gliding are left out, so the spread isn't the whole error. These are single steps on an ideal face, and not rates of growth.", "celsius": [400, 500, 600], "pressures_Pa": {"precursor": 10}}, "surfaces": {"bare Si": {"is": "bare Si(100), with buckled dimers (p(2×2))", "note": "The p(2×2) buckling stands in for the real face's closely related c(4×2).", "slab's_band_edges_from_the_vacuum_eV": {"r²SCAN+rVV10": {"highest_filled": -5.35, "lowest_empty": -4.9}, "HSE06-D3(BJ)": {"highest_filled": -5.51, "lowest_empty": -4.7}}}, "dried SiO₂": {"is": "dried amorphous SiO₂, with strained, exposed Si and 1.4 free OH per nm²", "note": "This is one patch of 1.5 nm² of one glass, whose sites differ from each other and from other patches'. It has strained small rings, and hollows about 5 Å deep. Its two silanols are a vicinal pair, with no hydrogen bond. One top Si is strongly flattened, and may be unusually reactive.", "slab's_band_edges_from_the_vacuum_eV": {"r²SCAN+rVV10": {"highest_filled": -8.0, "lowest_empty": -2.2}, "HSE06-D3(BJ)": {"highest_filled": -8.93, "lowest_empty": -2.02}}}}, "precursor_on_the_clean_surfaces": {"bare Si": {"cell": "1.18 nm², 72 atoms before the gas, 2×2 k-points and 510 eV", "whole_molecule": {"held_by": "1 bond between its B and the face's Si", "shortest_distances_Å": {"its B to the face's Si": 2.09}, "its_most_stretched_bond": "B–Cl, by 8%", "binding_energy_eV": {"r²SCAN+rVV10": -1.0, "rev-vdW-DF2": -0.99, "optB88-vdW": -1.11, "HSE06-D3(BJ)": -1.16, "spread": "0.17 eV (17%)"}, "vibrations": "calculated", "desorption": {"log10_prefactor_per_second_at_500_C": 15.9, "log10_rate_constant_per_second": {"r²SCAN+rVV10": [9.6, 10.4, 11.0], "rev-vdW-DF2": [9.6, 10.4, 11.1], "optB88-vdW": [8.8, 9.7, 10.4], "HSE06-D3(BJ)": [8.4, 9.3, 10.1], "spread": [1.2, 1.1, 1.0]}}}, "fastest_reaction_by_r²SCAN+rVV10_at_500_C": {"equation": "BCl₃ → BCl₂* + Cl*", "doubts": ["Some of these results are doubtful; see the notes after them."], "sort": "scission of its B–Cl bond", "vibrations": "calculated", "notes_on_the_results": {"doubts": ["No barrier was found on the path to its product. By r²SCAN+rVV10 at 500 °C its product mostly falls back, so its rate rests on the assumed further step, and would be higher if that is quicker."]}}, "log10_rate_of_the_fastest_reaction_per_site_per_second": {"r²SCAN+rVV10": [4.2, 2.9, 1.2], "rev-vdW-DF2": [3.4, 1.5, 0.0], "optB88-vdW": [4.1, 2.5, 0.9], "HSE06-D3(BJ)": [4.3, 3.3, 1.7], "spread": [0.9, 1.8, 1.7]}}, "dried SiO₂": {"cell": "1.45 nm², 95 atoms before the gas, 1×1 k-points and 540 eV", "whole_molecule": {"held_by": "1 bond between its B and the face's O and 1 hydrogen bond between its Cl and the face's H", "shortest_distances_Å": {"its B to the face's O": 1.61, "its Cl to the face's H": 2.48}, "its_most_stretched_bond": "B–Cl, by 6%", "bader_charge_of_the_bound_molecule_e": -0.03, "binding_energy_eV": {"r²SCAN+rVV10": -0.6, "rev-vdW-DF2": -0.46, "optB88-vdW": -0.6, "HSE06-D3(BJ)": -0.66, "ωB97M-V": -0.67, "spread": "0.21 eV (35%)"}, "vibrations": "calculated", "desorption": {"log10_rate_constant_per_second": {"r²SCAN+rVV10": [13.1, "at once", "at once"], "rev-vdW-DF2": ["at once", "at once", "at once"], "optB88-vdW": [13.1, "at once", "at once"], "HSE06-D3(BJ)": [12.6, 13.1, "at once"], "ωB97M-V": [12.6, 13.1, "at once"]}}}, "fastest_reaction_by_r²SCAN+rVV10_at_500_C": {"equation": "BCl₃ → BCl₂* + Cl*", "doubts": ["Some of these results are doubtful; see the notes after them."], "sort": "a reaction in which the face's Si–O bond parts", "lengths_at_its_top_Å": {"Si–O, parting": 1.72, "Cl–Si, forming": 3.22, "B–O, forming": 2.1}, "bader_charge_of_the_gas's_atoms_at_its_end_e": 0.02, "barrier_eV": {"r²SCAN+rVV10": 0.33, "rev-vdW-DF2": 0.29, "optB88-vdW": 0.3, "HSE06-D3(BJ)": 0.37, "ωB97M-V": 0.36, "spread": "0.08 eV (24%)"}, "top_eV": {"r²SCAN+rVV10": -0.27, "rev-vdW-DF2": -0.16, "optB88-vdW": -0.3, "HSE06-D3(BJ)": -0.29, "ωB97M-V": -0.31, "spread": "0.15 eV (56%)"}, "vibrations": "calculated", "log10_prefactor_per_second_at_500_C": 13.1, "notes_on_the_results": {"doubts": ["By r²SCAN+rVV10 at 500 °C its product mostly falls back, so its rate rests on the assumed further step, and would be higher if that is quicker."]}}, "log10_rate_of_the_fastest_reaction_per_site_per_second": {"r²SCAN+rVV10": [1.4, -0.1, -1.5], "rev-vdW-DF2": [-0.8, -2.3, -3.4], "optB88-vdW": [0.5, -1.1, -2.4], "HSE06-D3(BJ)": [1.7, 0.2, -1.2], "ωB97M-V": [1.6, 0.0, -1.4], "spread": [2.5, 2.5, 2.2]}, "other_reactions": [{"equation": "BCl₃ → BCl₂* + Cl*, opening one of the face's Si–O bonds", "r²SCAN+rVV10": {"top_eV": -0.31}, "notes_on_the_results": {"doubts": ["At 500 °C its product mostly falls back."]}}]}}, "comparison": {"about": "These are calculated steps on ideal slabs, and no forecast of whether or where a film grows, even where the methods agree. A rule that we built on such steps called 22 of 50 published cases of selective deposition rightly (44%), where always saying “no selectivity” gets 25. What follows comes from the same states as the rates above. The precursor's uptake is how often an empty site gains it for at least a second. Where the bound molecule stays that long, every collision is assumed to count, less any that a calculated saddle before that state turns back. Otherwise it's the collisions times the chance of its likeliest reaction that leaves its central atom there. It has a range where a product can fall back or carry that atom off, or where the whole molecule, if it ignored its neighbours, would fill most sites but leaves within a second, as the further step that uses that state up takes a second or no time. Where r²SCAN+rVV10 has a by-product leave within that second, its calculated exit is the further step, and gives no range.", "log10_of_the_precursor's_uptake_on_bare Si_over_that_on_dried SiO₂": {"r²SCAN+rVV10": [2.8, "0.7 to 4.4", "-0.9 to 5.7"], "rev-vdW-DF2": ["1.6 to 4.2", "-0.2 to 6.5", "-1.6 to 7.6"], "optB88-vdW": ["1.4 to 3.6", "0.0 to 5.4", "-1.4 to 6.6"], "HSE06-D3(BJ)": [2.5, "1.0 to 3.1", "-0.5 to 5.4"], "spread": [1.7, 3.4, 2.2]}, "at_500_C": "By r²SCAN+rVV10, on bare Si the precursor is taken up by reacting (BCl₃ → BCl₂* + Cl*), at about 10^3 s⁻¹, or at about 10^4 s⁻¹ if that product, which can fall back, is used up at once. On bare Si DFT didn't search for a barrier on the way to that path's start, so the rate may be too high. On dried SiO₂ the precursor is taken up by reacting (BCl₃ → BCl₂* + Cl*), at about 10^0 s⁻¹, or at about 10^2 s⁻¹ if the product of another path (BCl₃ → BCl₂* + Cl*, opening one of the face's Si–O bonds), which can fall back, is used up at once. Its calculated uptake is left undecided between the two by r²SCAN+rVV10, rev-vdW-DF2 and optB88-vdW, but at least tenfold faster on bare Si by HSE06-D3(BJ). It's over 1 s⁻¹ on both by HSE06-D3(BJ)."}, "run_times": {"about": "Measured hours of all the calculations that this pair draws on, most of which other records share. A card is a GPU.", "programs": ["dft", "PET-MAD-S 1.6.0", "simple-dftd3 1.7"], "r²SCAN+rVV10": {"core_hours": 68.49}, "rev-vdW-DF2": {"core_hours": 3.44}, "optB88-vdW": {"core_hours": 2.17}, "HSE06-D3(BJ)": {"core_hours": 16.18}, "ωB97M-V": {"core_hours": 24.61}, "searches, and other runs": {"core_hours": 61.47, "card_hours": 0.07}}}